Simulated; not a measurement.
{"formula": "LiHo3Ge2O8F2", "space_group": "C2/c", "property": "point defect", "of": {"defect": "Mg on Ho's site", "site": ["Ho", "4e", 0, 0.7104, 0.25]}, "method": {"name": "r²SCAN supercell at one k-point, searched from several starting structures in PBEsol, corrected for its size, and set against HSE06's band edges", "program": "VASP 6.6.1, with our DFT code for the band edges and the permittivity, and pydefect 0.10.1 for the correction", "known_error": "Twenty-four acceptors' levels were 0.26 eV from measured ones on average, and mostly too deep; formation energies were 0.5 eV off for Schottky and Frenkel pairs, nearly all in halides, and a like calculation of neutral oxygen vacancies was 0.8 eV off."}, "notes": ["Charges from +1 to −1 were calculated, in a supercell of 96 atoms whose images lie 11.6 Å apart. There, at one mean-value k-point, away from Γ, VASP relaxed nine defect structures with PBEsol, and then, with r²SCAN, the best at each charge that the defect held. A relaxation stops, often at its first step in the second functional, once it is predicted to gain under 4 meV more in the first or 8 meV in the second, and that gain is counted. One that runs out of steps may have up to 50 meV left. The size correction (after Kumagai and Oba) uses a static permittivity of 11.4 to 16.5 by axis. Of two sites it is on the one that is lowest at a charge of −1, by 0.58 eV in PBEsol. Its other charges were started only there, and on another site its levels may differ.", "Only the nearest neighbours are listed, so longer bonds may be left out.", "The remaining notes are on the crystal's structure and ground state.", "Ho is calculated as trivalent, with its 4f electrons held in the core, so their moment and levels are left out. Its PAW file is pslibrary's, regenerated with an added f projector that was set by agreement with VASP.", "The gap in r²SCAN is usually too narrow, but the 4f levels that are left out, above all Pr's and Tb's, can really lie inside a wide gap, and make the real one narrower still."], "caution": "Some of these results are doubtful; see the notes after them.", "structure": {"cell": {"a": 17.533, "b": 5.04, "c": 11.574, "beta": 130.71}, "sites": [["Li", "4c", 0.25, 0.25, 0], ["Ho", "4e", 0, 0.7104, 0.25], ["Ho", "8f", 0.1212, 0.2939, 0.1496], ["Ge", "8f", 0.1455, 0.2645, 0.4901], ["O", "8f", 0.0329, 0.4229, 0.4283], ["O", "8f", 0.1321, 0.0796, 0.9756], ["O", "8f", 0.1556, 0.4313, 0.3665], ["O", "8f", 0.2285, 0.4055, 0.6712], ["F", "8f", 0.0701, 0.0929, 0.6676]], "relaxed_in": "r²SCAN", "starting_structure": "a measured one from the Crystallography Open Database"}, "values": {"stable_charges": null, "transition_levels": null, "formation_energy_with_fermi_level_at_valence_band_top_eV": null, "formation_energy_with_fermi_level_in_mid_gap_eV": null}, "ground_state": {"method": "r²SCAN", "program": "our DFT code", "energy_above_hull_meV_per_atom": 7, "magnetic_order_without_4f_moments": "none"}, "notes_on_the_results": {"notes": ["The band edges are HSE06's, by our DFT code, 6.2 eV apart. Aligned by the mean electrostatic potential, HSE06's valence-band top lies 0.78 eV below r²SCAN's, and its conduction-band bottom 0.32 eV above r²SCAN's, whose gap is 5.08 eV with the supercell's settings. The 4f electrons of Ho are held in the core, so any band edge, level or trapping that they would bring is left out. Unless it is said below, a deep level stays put while those edges move, so its depth changes by that edge's shift.", "The defect's levels aren't settled, since at a charge of +1 a run didn't finish or didn't settle.", "The study goes on without counting those runs of the defect, so none of the numbers below is settled. That leaves no calculated state at a charge of +1, though one there may be stable. It may lie far lower, so any formation energy below may be far too high, and any charge beyond those that were calculated is a guess. As the Fermi level rises through the gap, the defect's charge goes from 0 to −1. (0/−1) lies 1.39 eV above the valence-band top and 4.78 eV below the conduction-band bottom: its hole traps itself on a pair of O that were 2.63 Å apart. That comes from the closed shell's own orbital, counted from the band edge, which avoids the self-interaction that spreads such a carrier. This level moves with that edge, so HSE06's shift is no part of its depth.", "At a charge of −1, it has 2 F at 2.05 Å and 4 O at 2.16 to 2.19 Å, where Ho had 2 F at 2.22 Å and 6 O at 2.27 to 2.54 Å (of which 2 O are now 3.11 Å away). At a charge of 0 the defect has the trapped hole. It is shared by two O, which close from 2.63 to 2.28 Å and hold 45% and 38% of its orbital.", "Formation energy, not settled: 0.14 eV with the Fermi level in mid-gap (1.84 eV at the valence-band top and −2.94 eV at the conduction-band bottom), under the conditions of growth that favour the defect most, with chemical potentials, counted from the elements at 0 K, of −4.98 eV for Mg and −8.43 eV for Ho, in equilibrium with O₂ gas at 1000 K and 1 bar, solid HoOF from the Materials Project, solid Ho₂Ge₂O₇ from the Materials Project, solid Ho₃O₂F₅ (structure by analogy) and solid Mg₂GeO₄ from the Materials Project. Where the energy is below zero, the defect would form until it had moved the Fermi level. These energies put the crystal 7 meV per atom above its competing phases of other formulas, which is within the functional's error, so it is taken as level with them, which narrows the chemical potentials' range or fixes them.", "At a charge of 0 the defect can capture an electron from the conduction-band bottom, which frees 4.78 eV. Its luminescence isn't settled, since its levels aren't, so these numbers are only for information. The atoms then move, by 3.8 amu^½ Å in mass-weighted distance, and give 1.71 eV to phonons, so the emission peaks at 3.07 eV. Of that relaxation, 0.41 eV is the correction for the cell's size, mostly for the ions' polarisation beyond it. The motion and its forces are only those within the cell. By the forces that set off that motion, the phonons' mean energy is 57 meV, and so the Huang–Rhys factor is 30. That makes the band 0.74 eV wide at half its height in the cold, and 0.82 eV at 300 K. The two states' parabolas cross 1.4 eV up, which is the classical barrier to capture without light. Any error in HSE06's gap passes into these energies.", "At a charge of +1 at least one starting structure didn't settle, or rearranged the whole cell, and is left out."]}, "run_times": {"this_property": ["Our DFT code, r²SCAN single point (32 atoms, 24 k-points): 35 s on 4 vCPUs (Intel Xeon).", "Our DFT code, HSE06 single point (32 atoms, 24 k-points): 2.0 min on 16 vCPUs (AMD EPYC).", "Our DFT code, r²SCAN single point with band energies (32 atoms, 72 k-points, bands at 4 k-points): 17 s on 16 vCPUs (Intel Xeon).", "Our DFT code, r²SCAN DFPT Γ-point phonons, permittivity and Born charges with their ground state (32 atoms, 24 k-points, 24-point k-mesh for the field's response in a reduced basis): 26 min on 16 vCPUs (Intel Xeon).", "pydefect, finite-size charge corrections, 16 runs: 2 to 3 s each on 4 vCPUs (AMD EPYC), summing to 38 s.", "Its runs, timed or not, include those on the perfect crystal, and any on an element, but not those behind its hull of competing phases."]}}